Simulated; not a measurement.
{"formula": "SrCdBiH", "space_group": "P4/nmm", "property": "band gap", "method": {"name": "HSE06, without phonons or spin–orbit coupling, but for the values that name the coupling", "program": "dft", "known_error": "In our tests on 56 compounds of Tl, Pb or Bi, HSE06 without spin–orbit coupling missed the measured gap by 0.5 eV on average, and was usually too wide."}, "notes": ["The change that spin–orbit coupling makes to the gap is from HSE06 made self-consistent with it.", "The gap with the coupling is the one to compare with measurement.", "In our tests on 16 gaps under 4 eV, HSE06 with the coupling was 0.2 eV narrower than measured on average, and it can be 1 eV narrower in an ionic crystal.", "The remaining notes are on the crystal's structure and ground state.", "The ground state's two gaps alone don't show whether spin–orbit coupling has inverted the bands."], "caution": "Some of these results are doubtful; see the notes after them.", "values": {"band_gap_eV": 0.93, "gap_type": "indirect", "valence_top_at": "Z", "conduction_bottom_at": "M", "least_direct_gap_eV": 1.02, "least_direct_gap_at": "Z", "band_gap_with_spin_orbit_eV": 0.27, "least_direct_gap_with_spin_orbit_eV": 0.37}, "structure": {"origin_choice": 2, "cell": {"a": 4.575, "c": 9.288}, "sites": [["Sr", "2c", 0.25, 0.25, 0.3734], ["Cd", "2a", 0.75, 0.25, 0], ["Bi", "2c", 0.25, 0.25, 0.7904], ["H", "2b", 0.75, 0.25, 0.5]], "relaxed_in": "r²SCAN", "starting_structure": "a calculated one, made by putting other elements into a structure from the Materials Project or the Crystallography Open Database and relaxing it with the learned potential PET-OMat"}, "ground_state": {"method": "r²SCAN", "program": "dft", "energy_above_hull_meV_per_atom": 0, "band_gap_eV": 0.76, "band_gap_with_spin_orbit_eV": 0.19, "magnetic_order": "none"}, "notes_on_the_results": {"notes": ["In so narrow a gap the coupling may have inverted the bands, which this calculation doesn't check."]}, "run_times": {"this_property": ["HSE06 single point with band energies (8 atoms, 72 k-points, bands at 2 k-points): 13 s on 16 vCPUs (Intel Xeon).", "HSE06+SOC single point (8 atoms, 72 k-points): 2.4 min on 16 vCPUs (Intel Xeon).", "HSE06+SOC single point with band energies, 2 runs (8 atoms, 72 k-points, bands at 3 k-points): 3.0 to 3.5 min each on 16 vCPUs (Intel Xeon).", "Together these used 2.4 vCPU-hours."]}}